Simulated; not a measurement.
{"formula": "La6OsO12", "space_group": "R-3", "property": "electric field gradients and quadrupole couplings", "method": {"name": "r²SCAN", "program": "dft", "known_error": "These runs use the DFT code's usual PAW data, as the ground state did."}, "notes": ["The gradients are for atoms at rest. Vzz is the tensor's principal value of largest size. A coupling is the size of eQVzz/h, for the isotope's tabulated quadrupole moment Q (Stone, IAEA, INDC(NDS)-0833, 2021). A site's number counts its element's sites in the structure's order.", "Spin–orbit coupling is left out, which can move the gradients at and beside Os. In our tests it moved some heavy elements' by next to nothing, and Bi's in Bi₂Se₃ by over half.", "We haven't compared a gradient at Os with measurement, so the known error doesn't cover it.", "The gradient at Os depends on how its open d shell is filled, which spin–orbit coupling, left out here, can change. In our tests on four salts of Fe with nearly degenerate d orbitals, the splittings were mostly 1.6 to 3 times too large.", "The remaining notes are on the crystal's structure and ground state.", "The magnetic orders were compared without spin–orbit coupling, which is strong on Os, and can change which is lowest.", "r²SCAN can choose the wrong magnetic order, or give one to a crystal that really has none."], "caution": "Some of these results are doubtful; see the notes after them.", "structure": {"cell": {"a": 10.306, "c": 9.927}, "sites": [["La", "18f", 0.0478, 0.2557, 0.649], ["Os", "3a", 0, 0, 0], ["O", "18f", 0.0374, 0.2279, 0.4048], ["O", "18f", 0.0411, 0.1761, 0.8944]], "relaxed_in": "r²SCAN", "starting_structure": "a calculated one from the Open Quantum Materials Database"}, "values": {"sites": {"La": {"Vzz_1e21_V_per_m2": -21.0, "asymmetry": 0.61, "isotope": "139La", "quadrupole_coupling_size_MHz": 105, "highest_NQR_line_MHz": 21.5}, "Os": {"Vzz_1e21_V_per_m2": -16.4, "asymmetry": 0.81, "Vzz_axis": "towards a neighbouring O", "isotope": "189Os", "quadrupole_coupling_size_MHz": 340, "highest_NQR_line_MHz": 188}, "O1": {"Vzz_1e21_V_per_m2": 2.01, "asymmetry": 0.85, "isotope": "17O", "quadrupole_coupling_size_MHz": 1.25, "highest_NQR_line_MHz": 0.338}, "O2": {"Vzz_1e21_V_per_m2": 6.7, "asymmetry": 0.05, "isotope": "17O", "quadrupole_coupling_size_MHz": 4.14, "highest_NQR_line_MHz": 1.24}}}, "ground_state": {"method": "r²SCAN", "program": "dft", "energy_above_hull_meV_per_atom": 3, "magnetic_order": "ferromagnetic", "kind_of_order_is_decided_in_this_method": false}, "notes_on_the_results": {"notes": ["By Löwdin's projections in the DFT code, Os's d orbitals hold 5.55 electrons, and dxy + dx²−y² − (dxz + dyz)/2 − dz² is −0.42, with z along the axis of Vzz. These counts move charge from anions to cations, so they compare only between sites with like neighbours, and to about 0.03 electron. A positive imbalance makes Vzz more positive, but uneven p orbitals, which aren't counted, often outweigh it.", "The gradients are those of the magnetic state, whose order, uneven filling of the orbitals or slight distortion can give a site a gradient or an asymmetry that the structure's symmetry forbids. Where it makes a site's atoms differ, the largest is given. Vzz runs from −21.0 to −19.0 at La, from +1.85 to +2.01 at O1 and from −4.45 to +6.70 at O2. An NQR line leaves out the hyperfine field of that order, which would split it.", "Where the asymmetry is near 1, Vzz's sign and axis say little.", "The remaining notes are on the crystal's structure and ground state.", "The magnetic order is undecided, since the lowest states are too close to rank with confidence.", "A distortion to a lower symmetry strains the crystal by up to 0.5% and shifts atoms by up to 0.05 Å, which is averaged out in the structure that is given.", "Without a U, the gap in r²SCAN of a compound with moments on an open d shell can be several times too narrow."]}, "run_times": {"this_property": ["r²SCAN single point with electric field gradients (19 atoms, 144 k-points, spin-polarised): 2.4 min on 16 vCPUs (Intel Xeon).", "r²SCAN single point (19 atoms, 144 k-points, spin-polarised): 49 s on 16 vCPUs (AMD EPYC).", "Together these used 51 vCPU-minutes."]}}